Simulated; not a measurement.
{"formula": "Ba5Mg4In4", "space_group": "I4/m", "property": "magnetic ground state among collinear orders", "method": {"name": "r²SCAN", "program": "dft", "known_error": "On metals with no moment on V to Ni or in an f shell in our tests, it told rightly whether a magnet has a net moment or is an antiferromagnet in 4 of 7, gave moments to 7 of 18 that have no magnetic order, and made weak magnets' moments several times too large. Its competing phases and elements may have used any of our builds. Put on one zero, their energies agreed within 0.13 meV per atom in nine of ten, but about one magnetic run in fifty ended in another state."}, "notes": ["The moments are spins alone, and a site's is that within a sphere whose radius is about 0.4 of its atom's shortest bond.", "A label such as Ba1 counts that element's sites, in the structure's order."], "caution": "Some of these results are doubtful; see the notes after them.", "values": {"magnetic_order": "ferromagnetic", "kind_of_order_is_decided_in_this_method": false, "net_moment_μB_per_formula_unit": 0.63, "magnetisation_T": 0.016, "site_moments_μB": {"Ba1": -0.08, "In": 0.08}, "spin_polarisation_at_fermi_level_percent": -31, "list_of_orders": [{"order": "parallel spins", "energy_meV_per_magnetic_atom": 0}, {"order": "no moments", "energy_meV_per_magnetic_atom": 7.2}]}, "structure": {"cell": {"a": 13.454, "c": 5.098}, "sites": [["Ba", "2a", 0, 0, 0], ["Ba", "8h", 0.2926, 0.3595, 0], ["Mg", "8h", 0.1023, 0.5617, 0], ["In", "8h", 0.0444, 0.2724, 0]], "relaxed_in": "r²SCAN", "starting_structure": "a calculated one from the Alexandria database"}, "ground_state": {"method": "r²SCAN", "program": "dft", "energy_above_hull_meV_per_atom": 50}, "notes_on_the_results": {"notes": ["By their coarse meshes of k-points, the list's energies can be several meV off.", "The polarisation is averaged over about 0.1 eV, and is negative since it favours the minority spin.", "In a separate calculation of its elastic constants at 0 K, a strain lowered the structure's energy, so it came out mechanically unstable. These values are for it undistorted.", "The magnetic order is undecided, since the lowest states are too close to rank with confidence. One of them has no moments, and the values are for another. DFT often gives a metal weak moments that the real one lacks, so this one's may not be real.", "No state is clearly lower than this one, of those found from seven collinear starts. The list's distances and energies, per magnetic atom, are from rougher runs with fewer k-points, on the structure relaxed from parallel spins. With the two compared states relaxed and with the full k-points, the best other state lies 3.3 meV per magnetic atom higher. One rougher run, whose opposed spins are slight within the atomic spheres, ended 3.4 meV per magnetic atom above parallel spins, and isn't counted among the other states. The atoms that count as magnetic here are 1/5 of the Ba and all of the In."]}}